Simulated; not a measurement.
{"formula": "SiAsS", "space_group": "P-1", "property": "Seebeck coefficient against doping and temperature", "of": {"carriers": "holes"}, "method": {"name": "Boltzmann equation at a constant relaxation time, on HSE06's bands with spin–orbit coupling, as our own script fitted them to its levels and r²SCAN's", "program": "The DFT code and BoltzTraP2 26.3.1", "known_error": "In our only tests with gaps over 1 eV in r²SCAN, on three oxides and TiCoSb, whose gaps reach 2.2 eV, it fell short of all 14 measured coefficients, typically by a third."}, "notes": ["Each mass is that of one parabolic band with as many holes and the same conductivity or Seebeck coefficient.", "The values without an axis are for grains of all orientations side by side. In so low a symmetry the axes are the conductivity's principal ones, which are found anew at each doping and temperature.", "While one sign of carrier conducts, the coefficient depends on how the relaxation time changes with energy, and not on its length. The second set of values has scattering in proportion to the density of states, which in doped crystals missed measurements by more, nearly always falling short, and sometimes had the wrong sign.", "The highest power factor is sought among the dopings of 10¹⁷ to 10²¹ per cm³ that give the coefficient the carriers' own sign, and leave the Fermi level within 0.5 eV of the gap.", "Doping only moves the Fermi level in the static crystal's bands, which is crude at 10²¹ per cm³. Phonon drag and polarons are left out, and whether the crystal can be so doped or so heated isn't calculated.", "The remaining notes are on the crystal's structure and ground state.", "The gap in r²SCAN+rVV10 is typically 20 to 30% too narrow, by our tests."], "values": {"net_doping_per_cm3": [1e+18, 1e+19, 1e+20, 1e+21], "seebeck_coefficient_microvolt_per_K": {"300 K": [538, 341, 156, 39], "600 K": [623, 425, 231, 74], "900 K": [671, 473, 277, 102]}, "seebeck_coefficient_with_scattering_by_density_of_states_microvolt_per_K": {"300 K": [502, 306, 127, 25], "600 K": [586, 388, 197, 50], "900 K": [633, 435, 240, 73]}, "seebeck_coefficient_by_axis_microvolt_per_K": {"best conducting": {"300 K": [530, 333, 147, 41], "600 K": [610, 412, 219, 80], "900 K": [659, 462, 268, 112]}, "second": {"300 K": [547, 350, 163, 34], "600 K": [634, 436, 241, 66], "900 K": [681, 482, 284, 92]}, "third": {"300 K": [552, 355, 169, 43], "600 K": [640, 442, 248, 77], "900 K": [685, 486, 290, 101]}}, "conductivity_over_relaxation_time_1e18_per_ohm_m_s": {"300 K": [0.025, 0.25, 2.5, 25], "600 K": [0.025, 0.25, 2.5, 25], "900 K": [0.025, 0.25, 2.5, 24]}, "conductivity_over_relaxation_time_by_axis_1e18_per_ohm_m_s": {"best conducting": {"300 K": [0.04, 0.4, 3.9, 35], "600 K": [0.037, 0.37, 3.6, 35], "900 K": [0.035, 0.35, 3.4, 34]}, "second": {"300 K": [0.025, 0.25, 2.6, 28], "600 K": [0.027, 0.27, 2.8, 27], "900 K": [0.029, 0.29, 2.9, 27]}, "third": {"300 K": [0.0089, 0.089, 0.95, 13], "600 K": [0.01, 0.1, 1.1, 12], "900 K": [0.011, 0.11, 1.1, 12]}}, "undoped_seebeck_coefficient_microvolt_per_K": {"900 K": -298}, "undoped_seebeck_coefficient_with_scattering_by_density_of_states_microvolt_per_K": {"900 K": -286}, "undoped_seebeck_coefficient_by_axis_microvolt_per_K": {"best conducting": {"900 K": -498}, "second": {"900 K": -138}, "third": {"900 K": -76}}, "undoped_conductivity_over_relaxation_time_1e18_per_ohm_m_s": {"900 K": 5.3e-05}, "undoped_conductivity_over_relaxation_time_by_axis_1e18_per_ohm_m_s": {"best conducting": {"900 K": 7.7e-05}, "second": {"900 K": 4.6e-05}, "third": {"900 K": 3.6e-05}}, "undoped_carriers_of_each_sign_per_cm3": {"900 K": 810000000000000.0}, "fermi_level_below_the_valence_band_top_eV": {"300 K": [-0.1, -0.04, 0.04, 0.27], "600 K": [-0.25, -0.13, 0.01, 0.26], "900 K": [-0.42, -0.24, -0.05, 0.25]}, "conductivity_mass_in_electron_masses": {"300 K": [1.1, 1.1, 1.1, 1.1], "600 K": [1.1, 1.1, 1.1, 1.1], "900 K": [1.1, 1.1, 1.1, 1.2]}, "seebeck_mass_in_electron_masses": {"300 K": [1.4, 1.4, 1.4, 1.3], "600 K": [1.4, 1.4, 1.3, 1.3], "900 K": [1.3, 1.3, 1.3, 1.2]}, "highest_power_factor_over_relaxation_time_1e10_W_per_m_K2_s": {"300 K": 6.1, "600 K": 16, "900 K": 28}, "doping_at_that_power_factor_per_cm3": {"300 K": 1e+20, "600 K": 3e+20, "900 K": 5e+20}, "seebeck_coefficient_at_that_power_factor_microvolt_per_K": {"300 K": 137, "600 K": 138, "900 K": 147}, "gap_of_these_bands_eV": 1.93}, "structure": {"cell": {"a": 4.395, "b": 5.847, "c": 6.075, "alpha": 66.33, "beta": 78.28, "gamma": 89.91}, "sites": [["Si", "2i", 0.0006, 0.2602, 0.4987], ["As", "2i", 0.4016, 0.0789, 0.3075], ["S", "2i", 0.1311, 0.3933, 0.7529]], "relaxed_in": "r²SCAN+rVV10", "starting_structure": "a calculated one from the Alexandria database"}, "ground_state": {"method": "r²SCAN+rVV10", "program": "dft", "energy_above_hull_meV_per_atom": 67, "magnetic_order": "none"}, "notes_on_the_results": {"notes": ["The bands are r²SCAN's, corrected by a fit to HSE06's own levels at 71 k-points. Near the edges the fit misses a point that is left out of it by about 2 meV, on average.", "The bands have a gap of 1.93 eV, against a gap of 1.51 eV in r²SCAN with spin–orbit coupling.", "Within 0.3 eV of their top, the valence bands have maxima at the zone-boundary point k = (0.5, 0, 0.5) (one valley). Here k is in the reciprocal axes of the conventional cell. Valleys with a barrier of under 15 meV between them count as one. Where two bands cross, the interpolation can make the crossing look like a valley.", "The sums count the calculated bands' states within 1.2 eV of the band edges, with BoltzTraP2's limit on the Fermi function's argument (fd._FD_XMAX) set to 60. For the second set, our script finds the mean squared velocity at each energy in bins of 0.005 meV, on up to eight randomly shifted k-meshes.", "BoltzTraP2 interpolated the bands from 617 k-points that symmetry leaves distinct, and misses further points near the edges by about 1 meV. As a check, the sums were repeated with those further points in the interpolation, with other random shifts. That changes the given tables of Seebeck coefficients and conductivities by 2% or less, with a coefficient's size taken as at least 86 μV/K and at most 500.", "The undoped values hang on the gap, and the coefficient above all on the assumption that electrons and holes have the same relaxation time. At 900 K they hold only for a perfect crystal, since a real one's defects can outnumber so few carriers. At 300 and 600 K so few carriers cross the gap that they aren't given."]}, "run_times": {"this_property": ["r²SCAN single point, 2 runs (6 atoms): 6 s (80 k-points) and 15 s (300 k-points) on 4 vCPUs (Intel Xeon).", "r²SCAN single point with band energies (6 atoms, 80 k-points, bands at 246 k-points): 7 s on 16 vCPUs (AMD EPYC).", "r²SCAN single point with band energies, 2 runs (6 atoms, 80 k-points): 7 s (bands at 38 k-points) and 10 s (bands at 15 k-points) on 4 vCPUs.", "r²SCAN+SOC single point with band energies, 6 runs (6 atoms, 80 k-points): from 8 s (bands at 9 k-points) to 15 s (bands at 214 k-points) on 16 vCPUs, summing to 78 s.", "Gaussian-process model of a hybrid's correction to the bands, 3 runs: 1 s each on 4 vCPUs (AMD EPYC), summing to 3 s.", "HSE06+SOC single point with band energies, 2 runs (6 atoms, 45 k-points, light settings): 40 s (bands at 20 k-points) and 60 s (bands at 28 k-points) on 16 vCPUs (AMD EPYC).", "BoltzTraP2, band interpolation and Boltzmann transport, 2 runs (6 atoms, 4 bands): 34 s (617 irreducible k-points) and 34 s (657 irreducible k-points) on 4 vCPUs (AMD EPYC).", "BoltzTraP2, band interpolation and search for valleys (6 atoms, 4 bands, 617 irreducible k-points): 8 s on 4 vCPUs (AMD EPYC).", "Together these used 57 vCPU-minutes."]}}